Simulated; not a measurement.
{"formula": "Cd3AsI2Cl", "space_group": "Pm", "property": "refractive index and optical absorption", "method": {"name": "r²SCAN+rVV10 by independent particles, moved to HSE06's gap, without excitons, local fields, phonons or spin–orbit coupling", "program": "dft", "known_error": "In our tests on 54 crystals with direct gaps over 1.2 eV, it missed the refractive index measured below the gap by 3% on average, while Abbe numbers were about a quarter too high, and absorption near the edge was often only half the measured."}, "notes": ["If p, d or f levels of I form a band edge, spin–orbit coupling mixes them, which can shrink the spread between polarisations.", "The onsets share the error of HSE06's gap. In our tests on 150 semiconductors to which it gave 1 to 4 eV, HSE06 missed the measured gap by 0.3 eV on average, and was up to about 1 eV too narrow in ionic ones.", "The remaining notes are on the crystal's structure and ground state.", "The gap in r²SCAN+rVV10 is typically 20 to 30% too narrow, by our tests."], "caution": "Some of these results are doubtful; see the notes after them.", "values": {"refractive_index_at_long_wavelengths": 2.34, "electronic_permittivity": 5.46, "refractive_index_at_589_nm": 2.59, "refractive_index_at_589_nm_by_polarisation": {"along a": 2.49, "along b": 2.59, "perpendicular to the ab plane": 2.68}, "birefringence_at_long_wavelengths": 0.1, "birefringence_at_589_nm": 0.189, "abbe_number": null, "onset_of_direct_absorption_at_1_per_μm_eV": 1.85, "onset_above_band_gap_eV": 0.12, "onset_of_direct_absorption_at_10_per_μm_eV": 3.02, "direct_absorption_at_589_nm_per_μm": 2.3, "efficiency_of_an_ideal_solar_cell_0.5_μm_thick_by_direct_absorption_percent": 23.9}, "structure": {"cell": {"a": 6.942, "b": 4.552, "c": 7.35, "beta": 80.82}, "sites": [["Cd", "1a", 0, 0, 0], ["Cd", "1a", 0.1968, 0, 0.4756], ["Cd", "1b", 0.4735, 0.5, 0.8327], ["As", "1a", 0.3242, 0, 0.7813], ["I", "1a", 0.8236, 0, 0.3688], ["I", "1b", 0.3641, 0.5, 0.2566], ["Cl", "1b", 0.8396, 0.5, 0.8719]], "relaxed_in": "r²SCAN+rVV10", "starting_structure": "a calculated one, made by putting other elements into a structure from the Materials Project or the Crystallography Open Database and relaxing it with the learned potential PET-OMat"}, "ground_state": {"method": "r²SCAN+rVV10", "program": "dft", "energy_above_hull_meV_per_atom": 38, "magnetic_order": "none"}, "notes_on_the_results": {"notes": ["Every transition is moved up by 0.47 eV, which makes the least direct gap 1.72 eV, as in HSE06. That is also its band gap.", "The transition across r²SCAN+rVV10's least direct gap, at Γ, is allowed: its Kane energy 2|p|²/m is 2.35 eV, as a mean over polarisations.", "Some polarisation reaches 1 per μm at 1.74 eV, and at 2.40 eV all of them do, a spread of 0.65 eV. The first polarisation lies along b and the last perpendicular to the bc plane, 90° apart.", "Up to 9 eV, the mean ε₂, smoothed by 0.1 eV, has peaks of 6.7 at 4.3 eV and 6.4 at 6.2 eV.", "Light of 589 nm lies above the direct gap, so the index there is the real part of a complex one, which we haven't tested and which can change fast with the wavelength. The mean index rises by 0.1076 from 656 to 486 nm, for an Abbe number of 14.7, which doesn't count, since the crystal absorbs at or near those wavelengths.", "Sunlight (AM1.5G) offers 21.8 mA/cm² above the band gap of 1.72 eV, of which a film 500 nm thick on a mirror, with no reflection at its front, absorbs 18.3. With only the radiative loss of a perfect absorber with that gap, a film's efficiency would be 23.9%.", "The remaining notes are on the crystal's structure and ground state.", "The crystal's relaxation moved far from the starting structure."]}, "run_times": {"this_property": ["HSE06 single point with band energies (7 atoms, 72 k-points, bands at 2 k-points): 44 s on 16 vCPUs (Intel Xeon).", "r²SCAN+rVV10 single point with independent-particle optics (7 atoms, 72 k-points, 36-point k-mesh for the optics, 99 bands, k·p interpolation between the k-points): 63 s on 4 vCPUs (Intel Xeon).", "r²SCAN+rVV10 single point with independent-particle optics (7 atoms, 72 k-points, 1 k-point for the optics, 13 empty bands): 52 s on 4 vCPUs (Intel Xeon).", "Together these used 19 vCPU-minutes."]}}